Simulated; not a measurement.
{"material": "β-Al₀.₇₅Ga₁.₂₅O₃/β-Al₀.₂₅In₀.₂₅Ga₁.₅O₃ on β-Ga₂O₃(−201)", "family": "junctions of β-Ga₂O₃'s alloys", "design": {"substrate": "beta-Ga2O3", "face": "-201", "first": "beta-Al0.75Ga1.25O3", "second": "beta-Al0.25In0.25Ga1.5O3"}, "junction": "β-Al₀.₇₅Ga₁.₂₅O₃/β-Al₀.₂₅In₀.₂₅Ga₁.₅O₃ on β-Ga₂O₃(−201)", "structure": "β-gallia", "substrate": "β-Ga₂O₃", "face": "(−201)", "method": {"program": "dft", "version": "0.2.0 for most permittivities and relaxations of superlattices", "settings": "PAW at 520 eV. Each layer is relaxed in r²SCAN as a strained bulk crystal. Its band edges are those of a dielectric-dependent hybrid, which is PBE0 with its share of exact exchange set once to the inverse of the layer's electronic permittivity in r²SCAN. r²SCAN adds the shifts from a finer k-mesh and from spin–orbit coupling. The potentials at the atoms of an r²SCAN superlattice line up the two layers, whose middles are held while the interfaces relax, and the barriers are the mean of its two interfaces'."}, "check_against_measurements": {"summary": "The barrier for electrons was compared with 10 measured junctions of β-(Al,Ga)₂O₃ on β-Ga₂O₃ (Bhuiyan et al., 2020, 2021 and 2023; Wakabayashi et al., 2018), each a valence offset from photoemission plus measured gaps, with up to 52% Al, which was rounded to eighths. Its mean error was 0.07 eV in a value and 0.12 eV in a change between two junctions, but nine of the ten come from one laboratory and are uncertain by 0.15 to 0.2 eV, and four are on (100), which isn't offered here since its calculated value depends by up to 0.2 eV on where the alloy's cell is cut. The barrier for holes, on which the type of alignment rests, failed its check, and the face's effect, alloys with In or more Al, other substrates and the gaps are unchecked.", "properties": {"barrier for electrons": {"bar": "met", "least_change_taken_as_resolved": "0.2 eV"}}, "failed": {"barrier for holes": "an error in a change of 0.133 eV, against a bar of 0.06 and 0.125 for predicting no change"}}, "warnings": "An alloy is one small ordered cell, the interfaces are undoped, and the atoms don't vibrate. Whether a layer could be grown, or would relax its strain, separate or take another structure, is untested.", "definitions": "The barrier for electrons is the second layer's conduction edge less the first's, and that for holes is the first's valence edge less the second's. Of the four methods, the last is the result, and the only one that the check against measurements speaks of. The substrate only sets the lattice in the plane. Strain is positive under tension, against a lattice that in an alloy is interpolated linearly between calculated ones.", "barriers_from_the_first_layer_into_the_second_eV": {"r²SCAN": {"electrons": -0.399, "holes": -0.089}, "HSE06": {"electrons": -0.389, "holes": -0.105}, "dielectric-dependent hybrid": {"electrons": -0.457, "holes": -0.223}, "that hybrid with spin–orbit coupling": {"electrons": -0.457, "holes": -0.223}}, "calculated_alignment": "straddling (type I)", "layers": [{"material": "β-Al₀.₇₅Ga₁.₂₅O₃", "is_an_ordered_model_of_an_alloy": true, "strains_along_the_cell_vectors_in_the_plane_percent": [1.42, 1.6], "principal_strains_in_the_plane_percent": [1.42, 1.6], "strain_along_the_growth_percent": -1.12, "mean_bonds_A": {"Al–O": 1.952, "Ga–O": 2.003, "Ga–O in tetrahedra": 1.851}, "electronic_permittivity_r2scan": 3.48, "share_of_exact_exchange": 0.288, "orbitals_of_the_edges_r2scan": {"valence": {"O 2p": 0.984, "Ga 3d": 0.01}, "conduction": {"O 2s": 0.306, "O 2p": 0.051, "Al 3s": 0.138, "Ga 4s": 0.497, "Ga 4p": 0.007}}, "gap_eV": {"r²SCAN": 3.48, "HSE06": 4.606, "dielectric-dependent hybrid": 5.731, "that hybrid with spin–orbit coupling": 5.731}, "structure_before_relaxing_A": {"symbols": ["O", "O", "O", "O", "O", "O", "O", "O", "O", "O", "O", "O", "Al", "Al", "Al", "Ga", "Ga", "Ga", "Ga", "Ga"], "cell": [[14.736743, 0.0, 0.0], [0.0, 3.039, 0.0], [3.354943, 0.0, 4.591424]], "positions": [[3.277479, 0.0, 0.996339], [10.645851, 1.5195, 0.996339], [13.043268, 0.0, 1.010113], [5.674897, 1.5195, 1.010113], [8.198485, 0.0, 1.216727], [15.566856, 1.5195, 1.216727], [9.893202, 0.0, 3.374697], [2.52483, 1.5195, 3.374697], [5.048419, 0.0, 3.581311], [12.41679, 1.5195, 3.581311], [14.814208, 0.0, 3.595085], [7.445836, 1.5195, 3.595085], [5.030622, 0.0, 0.027549], [12.398994, 1.5195, 0.027549], [13.061064, 0.0, 4.563876], [5.692693, 1.5195, 4.563876], [14.70209, 0.0, 1.767698], [7.333718, 1.5195, 1.767698], [3.389597, 0.0, 2.823726], [10.757969, 1.5195, 2.823726]]}, "structure_after_relaxing_A": {"symbols": ["O", "O", "O", "O", "O", "O", "O", "O", "O", "O", "O", "O", "Al", "Al", "Al", "Ga", "Ga", "Ga", "Ga", "Ga"], "cell": [[14.736743, 0.0, 0.0], [0.0, 3.039, 0.0], [3.445136, 0.0, 4.581232]], "positions": [[3.366894, 0.0, 0.989491], [10.685802, 1.5195, 0.977762], [13.026165, -0.0, 0.95332], [5.727219, 1.5195, 0.944212], [8.285823, -0.0, 1.168453], [15.57376, 1.5195, 1.206812], [9.942238, 0.0, 3.404323], [2.515341, 1.5195, 3.410379], [5.099283, 0.0, 3.573707], [12.503908, 1.5195, 3.625281], [14.843493, 0.0, 3.618085], [7.559053, 1.5195, 3.590447], [5.052019, 0.0, 0.01432], [12.354915, 1.5195, 0.018298], [13.170861, 0.0, 4.571819], [5.798531, 1.5195, 4.563366], [14.681985, -0.0, 1.752213], [7.394393, 1.5195, 1.723624], [3.406225, 0.0, 2.856964], [10.83089, 1.5195, 2.849446]]}}, {"material": "β-Al₀.₂₅In₀.₂₅Ga₁.₅O₃", "is_an_ordered_model_of_an_alloy": true, "strains_along_the_cell_vectors_in_the_plane_percent": [-1.28, -1.01], "principal_strains_in_the_plane_percent": [-1.28, -1.01], "strain_along_the_growth_percent": 1.0, "mean_bonds_A": {"In–O": 2.131, "Al–O": 1.944, "Ga–O": 2.0, "Ga–O in tetrahedra": 1.842}, "electronic_permittivity_r2scan": 3.69, "share_of_exact_exchange": 0.271, "orbitals_of_the_edges_r2scan": {"valence": {"O 2p": 0.982, "Ga 4p": 0.007, "Ga 3d": 0.006}, "conduction": {"O 2s": 0.305, "O 2p": 0.037, "In 5s": 0.121, "Al 3s": 0.037, "Ga 4s": 0.483, "Ga 4p": 0.015}}, "gap_eV": {"r²SCAN": 2.991, "HSE06": 4.112, "dielectric-dependent hybrid": 5.05, "that hybrid with spin–orbit coupling": 5.051}, "structure_before_relaxing_A": {"symbols": ["O", "O", "O", "O", "O", "O", "O", "O", "O", "O", "O", "O", "In", "Al", "Ga", "Ga", "Ga", "Ga", "Ga", "Ga"], "cell": [[14.736743, 0.0, 0.0], [0.0, 3.039, 0.0], [3.472032, 0.0, 4.743483]], "positions": [[3.302887, 0.0, 1.029336], [10.671259, 1.5195, 1.029336], [13.069028, 0.0, 1.043566], [5.700656, 1.5195, 1.043566], [8.229513, 0.0, 1.257023], [15.597885, 1.5195, 1.257023], [9.979262, 0.0, 3.48646], [2.61089, 1.5195, 3.48646], [5.139747, 0.0, 3.699917], [12.508119, 1.5195, 3.699917], [14.905888, 0.0, 3.714148], [7.537516, 1.5195, 3.714148], [5.031325, 0.0, 0.028461], [12.399697, 1.5195, 0.028461], [13.17745, 0.0, 4.715023], [5.809078, 1.5195, 4.715023], [14.747169, 0.0, 1.826241], [7.378797, 1.5195, 1.826241], [3.461606, 0.0, 2.917242], [10.829978, 1.5195, 2.917242]]}, "structure_after_relaxing_A": {"symbols": ["O", "O", "O", "O", "O", "O", "O", "O", "O", "O", "O", "O", "In", "Al", "Ga", "Ga", "Ga", "Ga", "Ga", "Ga"], "cell": [[14.736743, 0.0, 0.0], [0.0, 3.039, 0.0], [3.438951, 0.0, 4.758218]], "positions": [[3.142966, 0.0, 1.082797], [10.761556, 1.5195, 0.967357], [13.022119, 0.0, 0.982938], [5.770887, 1.5195, 1.218774], [8.31709, 0.0, 1.245027], [15.487959, 1.5195, 1.294077], [10.131412, 0.0, 3.400973], [2.50077, 1.5195, 3.550565], [4.975106, 0.0, 3.77176], [12.589579, 1.5195, 3.683745], [14.933724, 0.0, 3.734277], [7.403017, 1.5195, 3.688176], [5.056869, 0.0, 0.00844], [12.40517, 1.5195, -0.012486], [13.216237, 0.0, 4.727963], [5.628501, 1.5195, 4.768727], [14.64054, 0.0, 1.871549], [7.462175, 1.5195, 1.839308], [3.332753, 0.0, 2.942652], [10.978513, 1.5195, 2.815558]]}}], "superlattice": {"thicknesses_A": {"β-Al₀.₂₅In₀.₂₅Ga₁.₅O₃": 14.3, "β-Al₀.₇₅Ga₁.₂₅O₃": 13.7}, "atoms_held": [1, 4, 7, 10, 13, 16, 19, 22, 25, 28, 31, 34, 37, 40, 43, 46, 49, 52, 55, 58, 61, 64, 67, 70, 73, 76, 79, 82, 85, 88, 91, 94, 97, 100, 103, 106, 109, 112, 115, 118], "structure_before_relaxing_A": {"symbols": ["O", "O", "O", "O", "O", "O", "O", "O", "O", "O", "O", "O", "O", "O", "O", "O", "O", "O", "O", "O", "O", "O", "O", "O", "O", "O", "O", "O", "O", "O", "O", "O", "O", "O", "O", "O", "In", "In", "In", "Al", "Al", "Al", "Ga", "Ga", "Ga", "Ga", "Ga", "Ga", "Ga", "Ga", "Ga", "Ga", "Ga", "Ga", "Ga", "Ga", "Ga", "Ga", "Ga", "Ga", "O", "O", "O", "O", "O", "O", "O", "O", "O", "O", "O", "O", "O", "O", "O", "O", "O", "O", "O", "O", "O", "O", "O", "O", "O", "O", "O", "O", "O", "O", "O", "O", "O", "O", "O", "O", "Al", "Al", "Al", "Al", "Al", "Al", "Al", "Al", "Al", "Ga", "Ga", "Ga", "Ga", "Ga", "Ga", "Ga", "Ga", "Ga", "Ga", "Ga", "Ga", "Ga", "Ga", "Ga"], "cell": [[14.736743, 0.0, 0.0], [0.0, 3.039, 0.0], [5.915518, 0.0, 28.01835]], "positions": [[3.142966, 0.0, 1.082797], [6.581917, 0.0, 5.841015], [10.020868, 0.0, 10.599233], [10.761556, 1.5195, 0.967357], [14.200507, 1.5195, 5.725575], [2.902715, 1.5195, 10.483793], [13.022119, 0.0, 0.982938], [1.724327, 0.0, 5.741156], [5.163278, 0.0, 10.499374], [5.770887, 1.5195, 1.218774], [9.209838, 1.5195, 5.976992], [12.648789, 1.5195, 10.73521], [8.31709, 0.0, 1.245027], [11.756041, 0.0, 6.003245], [15.194992, 0.0, 10.761463], [0.751216, 1.5195, 1.294077], [4.190167, 1.5195, 6.052295], [7.629118, 1.5195, 10.810513], [10.131412, 0.0, 3.400973], [13.570363, 0.0, 8.159191], [17.009314, 0.0, 12.917409], [2.50077, 1.5195, 3.550565], [5.939721, 1.5195, 8.308783], [9.378672, 1.5195, 13.067001], [4.975106, 0.0, 3.77176], [8.414057, 0.0, 8.529978], [11.853008, 0.0, 13.288196], [12.589579, 1.5195, 3.683745], [16.02853, 1.5195, 8.441963], [4.730738, 1.5195, 13.200181], [14.933724, 0.0, 3.734277], [3.635932, 0.0, 8.492495], [7.074883, 0.0, 13.250713], [7.403017, 1.5195, 3.688176], [10.841968, 1.5195, 8.446394], [14.280919, 1.5195, 13.204612], [5.056869, 0.0, 0.00844], [8.49582, 0.0, 4.766658], [11.934771, 0.0, 9.524876], [18.320688, 1.5195, 28.005864], [1.107378, 1.5195, 4.745732], [4.546329, 1.5195, 9.50395], [13.216237, 0.0, 4.727963], [16.655188, 0.0, 9.486181], [5.357396, 0.0, 14.244399], [5.628501, 1.5195, 4.768727], [9.067452, 1.5195, 9.526945], [12.506403, 1.5195, 14.285163], [14.64054, 0.0, 1.871549], [3.342748, 0.0, 6.629767], [6.781699, 0.0, 11.387985], [7.462175, 1.5195, 1.839308], [10.901126, 1.5195, 6.597526], [14.340077, 1.5195, 11.355744], [3.332753, 0.0, 2.942652], [6.771704, 0.0, 7.70087], [10.210655, 0.0, 12.459088], [10.978513, 1.5195, 2.815558], [14.417464, 1.5195, 7.573776], [3.119672, 1.5195, 12.331994], [13.683747, 0.0, 15.264145], [17.128883, 0.0, 19.845377], [5.837276, 0.0, 24.426609], [6.265912, 1.5195, 15.252416], [9.711048, 1.5195, 19.833648], [13.156184, 1.5195, 24.41488], [8.606275, 0.0, 15.227974], [12.051411, 0.0, 19.809206], [15.496547, 0.0, 24.390438], [16.044072, 1.5195, 15.218866], [4.752465, 1.5195, 19.800098], [8.197601, 1.5195, 24.38133], [3.865933, 0.0, 15.443107], [7.311069, 0.0, 20.024339], [10.756205, 0.0, 24.605571], [11.15387, 1.5195, 15.481466], [14.599006, 1.5195, 20.062698], [18.044142, 1.5195, 24.64393], [5.522348, 0.0, 17.678977], [8.967484, 0.0, 22.260209], [12.41262, 0.0, 26.841441], [12.832194, 1.5195, 17.685033], [16.27733, 1.5195, 22.266265], [19.722466, 1.5195, 26.847497], [15.416136, 0.0, 17.848361], [18.861272, 0.0, 22.429593], [7.569665, 0.0, 27.010825], [8.084018, 1.5195, 17.899935], [11.529154, 1.5195, 22.481167], [14.97429, 1.5195, 27.062399], [10.423603, 0.0, 17.892739], [13.868739, 0.0, 22.473971], [17.313875, 0.0, 27.055203], [17.875906, 1.5195, 17.865101], [6.584299, 1.5195, 22.446333], [10.029435, 1.5195, 27.027565], [15.368872, 0.0, 14.288974], [4.077265, 0.0, 18.870206], [7.522401, 0.0, 23.451438], [7.935025, 1.5195, 14.292952], [11.380161, 1.5195, 18.874184], [14.825297, 1.5195, 23.455416], [8.750971, 0.0, 18.846473], [12.196107, 0.0, 23.427705], [15.641243, 0.0, 28.008937], [16.115384, 1.5195, 18.83802], [19.56052, 1.5195, 23.419252], [8.268913, 1.5195, 28.000484], [10.262095, 0.0, 16.026867], [13.707231, 0.0, 20.608099], [17.152367, 0.0, 25.189331], [17.711246, 1.5195, 15.998278], [6.419639, 1.5195, 20.57951], [9.864775, 1.5195, 25.160742], [13.723078, 0.0, 17.131618], [17.168214, 0.0, 21.71285], [5.876607, 0.0, 26.294082], [6.411, 1.5195, 17.1241], [9.856136, 1.5195, 21.705332], [13.301272, 1.5195, 26.286564]]}, "structure_after_relaxing_A": {"symbols": ["O", "O", "O", "O", "O", "O", "O", "O", "O", "O", "O", "O", "O", "O", "O", "O", "O", "O", "O", "O", "O", "O", "O", "O", "O", "O", "O", "O", "O", "O", "O", "O", "O", "O", "O", "O", "In", "In", "In", "Al", "Al", "Al", "Ga", "Ga", "Ga", "Ga", "Ga", "Ga", "Ga", "Ga", "Ga", "Ga", "Ga", "Ga", "Ga", "Ga", "Ga", "Ga", "Ga", "Ga", "O", "O", "O", "O", "O", "O", "O", "O", "O", "O", "O", "O", "O", "O", "O", "O", "O", "O", "O", "O", "O", "O", "O", "O", "O", "O", "O", "O", "O", "O", "O", "O", "O", "O", "O", "O", "Al", "Al", "Al", "Al", "Al", "Al", "Al", "Al", "Al", "Ga", "Ga", "Ga", "Ga", "Ga", "Ga", "Ga", "Ga", "Ga", "Ga", "Ga", "Ga", "Ga", "Ga", "Ga"], "cell": [[14.736743, 0.0, 0.0], [0.0, 3.039, 0.0], [5.915518, 0.0, 28.01835]], "positions": [[3.152211, 0.0, 1.126456], [6.581917, 0.0, 5.841015], [10.031161, 0.0, 10.599222], [10.737884, 1.5195, 0.99215], [14.200507, 1.5195, 5.725575], [2.886016, 1.5195, 10.531063], [13.015067, 0.0, 1.016654], [1.724327, 0.0, 5.741156], [5.172462, 0.0, 10.480938], [5.801485, 1.5195, 1.22798], [9.209838, 1.5195, 5.976992], [12.677089, 1.5195, 10.751584], [8.385786, 0.0, 1.251313], [11.756041, 0.0, 6.003245], [15.188339, 0.0, 10.739989], [0.742173, 1.5195, 1.307042], [4.190167, 1.5195, 6.052295], [7.637405, 1.5195, 10.813953], [10.148714, 0.0, 3.427976], [13.570363, 0.0, 8.159191], [16.798592, 0.0, 13.002206], [2.50138, 1.5195, 3.561346], [5.939721, 1.5195, 8.308783], [9.387318, 1.5195, 13.058514], [4.988425, 0.0, 3.782615], [8.414057, 0.0, 8.529978], [11.925032, 0.0, 13.228693], [12.605992, 1.5195, 3.683328], [16.02853, 1.5195, 8.441963], [4.616939, 1.5195, 13.186414], [14.940325, 0.0, 3.744655], [3.635932, 0.0, 8.492495], [7.024354, 0.0, 13.238122], [7.416461, 1.5195, 3.679649], [10.841968, 1.5195, 8.446394], [14.446912, 1.5195, 13.245883], [5.050267, 0.0, 0.034177], [8.49582, 0.0, 4.766658], [11.94861, 0.0, 9.540099], [18.303757, 1.5195, 28.056536], [1.107378, 1.5195, 4.745732], [4.544785, 1.5195, 9.526119], [13.218119, 0.0, 4.740552], [16.655188, 0.0, 9.486181], [5.292265, 0.0, 14.213586], [5.640328, 1.5195, 4.778709], [9.067452, 1.5195, 9.526945], [12.638879, 1.5195, 14.193172], [14.637403, 0.0, 1.896597], [3.342748, 0.0, 6.629767], [6.778961, 0.0, 11.370442], [7.503939, 1.5195, 1.826793], [10.901126, 1.5195, 6.597526], [14.373406, 1.5195, 11.386248], [3.34395, 0.0, 2.981322], [6.771704, 0.0, 7.70087], [10.236348, 0.0, 12.459291], [10.984101, 1.5195, 2.838481], [14.417464, 1.5195, 7.573776], [2.945593, 1.5195, 12.412049], [13.673459, 0.0, 15.217663], [17.128883, 0.0, 19.845377], [5.825306, 0.0, 24.425695], [6.299515, 1.5195, 15.235783], [9.711048, 1.5195, 19.833648], [13.16968, 1.5195, 24.374939], [8.618805, 0.0, 15.19354], [12.051411, 0.0, 19.809206], [15.486247, 0.0, 24.408795], [16.032699, 1.5195, 15.176995], [4.752465, 1.5195, 19.800098], [8.172005, 1.5195, 24.365222], [3.809524, 0.0, 15.441793], [7.311069, 0.0, 20.024339], [10.761977, 0.0, 24.62872], [11.164342, 1.5195, 15.472806], [14.599006, 1.5195, 20.062698], [18.034316, 1.5195, 24.640638], [5.515816, 0.0, 17.665233], [8.967484, 0.0, 22.260209], [12.634666, 0.0, 26.767166], [12.836799, 1.5195, 17.677006], [16.27733, 1.5195, 22.266265], [19.705046, 1.5195, 26.852423], [15.407494, 0.0, 17.831112], [18.861272, 0.0, 22.429593], [7.483682, 0.0, 27.077412], [8.076956, 1.5195, 17.898921], [11.529154, 1.5195, 22.481167], [15.089021, 1.5195, 27.088752], [10.421169, 0.0, 17.884241], [13.868739, 0.0, 22.473971], [17.3665, 0.0, 27.07114], [17.866158, 1.5195, 17.86616], [6.584299, 1.5195, 22.446333], [9.845103, 1.5195, 26.984131], [15.364469, 0.0, 14.247204], [4.077265, 0.0, 18.870206], [7.506003, 0.0, 23.436296], [7.955689, 1.5195, 14.245404], [11.380161, 1.5195, 18.874184], [14.825377, 1.5195, 23.430595], [8.750067, 0.0, 18.835152], [12.196107, 0.0, 23.427705], [15.716899, 0.0, 28.047299], [16.105507, 1.5195, 18.826856], [19.56052, 1.5195, 23.419252], [8.129707, 1.5195, 28.08864], [10.2678, 0.0, 16.004945], [13.707231, 0.0, 20.608099], [17.153018, 0.0, 25.209127], [17.672599, 1.5195, 16.00122], [6.419639, 1.5195, 20.57951], [9.831657, 1.5195, 25.126047], [13.712711, 0.0, 17.08939], [17.168214, 0.0, 21.71285], [5.841415, 0.0, 26.293492], [6.409843, 1.5195, 17.106797], [9.856136, 1.5195, 21.705332], [13.48452, 1.5195, 26.211333]]}}, "run_times": ["r²SCAN relaxation of a strained layer in the DFT code (20 atoms): 46 s on 16 vCPUs (Intel Xeon).", "r²SCAN bands and permittivity of a strained layer in the DFT code (20 atoms): 166 s on 16 vCPUs (AMD EPYC).", "r²SCAN, HSE06, dielectric-dependent hybrid and spin–orbit levels of a strained layer in the DFT code (20 atoms): 38 s on 16 vCPUs (AMD EPYC).", "r²SCAN relaxation of a strained layer in the DFT code (20 atoms): 108 s on 16 vCPUs (Intel Xeon).", "r²SCAN bands and permittivity of a strained layer in the DFT code (20 atoms): 97 s on 16 vCPUs (Intel Xeon).", "r²SCAN, HSE06, dielectric-dependent hybrid and spin–orbit levels of a strained layer in the DFT code (20 atoms): 80 s on 16 vCPUs (Intel Xeon).", "r²SCAN relaxation of the superlattice (120 atoms): 117 s on 16 vCPUs (AMD EPYC)."]}